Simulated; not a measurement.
{"reaction": "[Sc(OMe)3]2 → 2 Sc(OMe)3", "what": "Splitting the dimer of trimethoxoscandium, in the gas", "ligands": {"OMe": "methoxo"}, "about": "Each species is calculated as one uncharged molecule in vacuum, in its lowest form found, whatever its form in a real solid, liquid or vapour. Molecules are chosen to fill series, and some have never been made.", "series": ["Splitting the dimer of M(OMe)3, in the gas", "Splitting the dimer of ScZ3, in the gas"], "method": {"program": "The DFT code, in Gaussian basis sets, with all electrons and scalar relativity (X2C).", "structures": "Shapes, conformers and spins were searched with the learned potential OrbMol-v2. The lowest few of each spin were then relaxed in PBE0-D3(BJ), which also gave the harmonic vibrations. That used x2c-TZVPPall on C and H, and the energies' basis on other atoms.", "energies": "Single points on those structures, each with a search for lower electronic states, in x2c-TZVPPall (quadruple zeta from K on) with added diffuse functions, and with no counterpoise correction. Open shells are unrestricted, and so is a singlet where that lowers it. Each species has the spin that is lowest in ωB97M-V, which is the main method. ωB97M(2) is a double hybrid.", "CCSD(T)": "On restricted Hartree–Fock orbitals, in x2c-TZVPPall, plus MP2's change on going to x2c-QZVPPall with added diffuse functions. Hf to Hg instead have cc-pwCVTZ-PP and cc-pwCVQZ-PP, with core potentials. The valence is correlated, with any shells just under it, and the rest is frozen. It isn't extrapolated to a complete basis.", "thermal_terms": "An ideal gas at 1 bar, of rigid rotors with PBE0-D3(BJ)'s unscaled harmonic vibrations. The entropy of modes under about 100 cm⁻¹ is damped by Grimme's formula. Only one conformer counts, so entropies and free energies of floppy molecules are rough. All the methods share these terms, and the spin–orbit shift.", "charges_and_bond_orders": "Intrinsic charges and spin populations come from the DFT code's own form of intrinsic atomic orbitals, and bond orders are Wiberg–Mayer indices in similar orbitals.", "spin_orbit_coupling": "Only degenerate radicals' first-order lowering is counted, from their PBE0 orbitals, or for a free atom from the DFT code's built-in PBE atom."}, "check_against_measurements": "This reaction counts as unchecked, as the check had too few cases like it. On 20 measured enthalpies of splitting dimers (halides of Li, Na, K, Al, Ga, In, Sn and Fe, and Al2Me6), ωB97M-V is off by a mean of 5 kJ/mol (3.1%), and passes the marks that were set beforehand.", "check_of_the_search": "Of 139 random reactions that were searched again, with 2.5 times the effort and other random starts, 0 of 263 species and 2 of 32 saddles came out over 4 kJ/mol lower. The largest fall in a barrier was 41 kJ/mol (13%). The reaction enthalpies moved by a mean of 0.1 kJ/mol (0.04%). That leaves out 1 whose repeat hadn't ended.", "doubts": ["Some of these results are doubtful; see the notes after them."], "products_less_reactants": {"enthalpy_at_298_K_kJ_per_mol": {"ωB97M-V": 255.2, "PBE0-D3(BJ)": 249.6, "r²SCAN-D4": 249.4, "ωB97M(2)": 264.5, "CCSD(T)": 280.7}, "agreement": "The 5 values agree on its sign. They span 31 kJ/mol, or 12% of ωB97M-V's.", "its_parts_kJ_per_mol": {"ωB97M-V electronic energy": 261.1, "spin–orbit shift": 0.0, "PBE0-D3(BJ) zero-point energy": -6.3, "heating to 298 K": 0.4}, "PBE0-D3(BJ)_entropy_at_298_K_J_per_mol_K": 198, "ωB97M-V_Gibbs_energy_at_1_bar_kJ_per_mol": {"298 K": 196, "500 K": 155, "700 K": 114}, "D3(BJ)_dispersion's_part_of_PBE0's_value_kJ_per_mol": 22.3}, "ceilings_on_the_rate": {"method": "A rough ceiling, as no path was searched: the equilibrium constant, times the rate at which the two products would rejoin if every collision of hard spheres 5 Å across did so, and at most kT/h. A barrier to rejoining, a change of spin or the need to line up makes the real rate lower, perhaps by powers of ten. It's the forward rate alone, in the high-pressure limit, so a small molecule at a reactor's pressure can be far slower, and a surface far faster. The rates aren't checked against measurements, and an error of 10 kJ/mol changes one 8-fold at 300 °C. The methods share their entropies, whose error can be tenfold too, and isn't in the spread.", "200 °C": {"log10_of_the_rate_per_s": {"ωB97M-V": -8.3, "PBE0-D3(BJ)": -7.7, "r²SCAN-D4": -7.7, "ωB97M(2)": -9.3, "CCSD(T)": -11.1}, "spread_across_methods_in_powers_of_ten": 3.5, "in_ωB97M-V": {"set_by": "the products' parting", "ΔH_kJ_per_mol": 253, "log10_of_the_prefactor_of_exp(−ΔH/RT)_per_s": 19.6}}, "300 °C": {"log10_of_the_rate_per_s": {"ωB97M-V": -3.4, "PBE0-D3(BJ)": -2.9, "r²SCAN-D4": -2.9, "ωB97M(2)": -4.2, "CCSD(T)": -5.7}, "spread_across_methods_in_powers_of_ten": 2.9, "in_ωB97M-V": {"set_by": "the products' parting", "ΔH_kJ_per_mol": 251, "log10_of_the_prefactor_of_exp(−ΔH/RT)_per_s": 19.5}}, "400 °C": {"log10_of_the_rate_per_s": {"ωB97M-V": 0.0, "PBE0-D3(BJ)": 0.5, "r²SCAN-D4": 0.5, "ωB97M(2)": -0.7, "CCSD(T)": -1.9}, "spread_across_methods_in_powers_of_ten": 2.4, "in_ωB97M-V": {"set_by": "the products' parting", "ΔH_kJ_per_mol": 249, "log10_of_the_prefactor_of_exp(−ΔH/RT)_per_s": 19.4}}}, "species": [{"species": "[Sc(OMe)3]2", "name": "trimethoxoscandium dimer", "formula": "C6H18O6Sc2", "spin": "singlet", "starts_relaxed": {"by the learned potential": 88, "by DFT, until clearly higher": 3}, "in_PBE0-D3(BJ)": {"bonds_to_the_centre": [{"ligand": "OMe", "count": 4, "distances_Å": {"Sc–O": 1.869}, "bond_order": 0.9, "relaxed_force_constant_N_per_m": 339, "ligand's_intrinsic_charge_e": -0.46}, {"ligand": "OMe", "count": 2, "binds": "bridging", "distances_Å": {"Sc–O": [2.072, 2.074]}, "sum_of_those_bonds'_orders": 0.92, "ligand's_intrinsic_charge_e": -0.47}], "angles_degrees": {"O–Sc–O": [80, 109, 110, 117, 118]}, "distance_between_the_centres_Å": 3.181, "bond_order_between_the_centres": 0.0, "centre's_charge_e": {"intrinsic": 1.39, "Bader": 2.11}, "dipole_moment_D": 0.02, "highest_filled_level_eV": -7.25, "orbital_gap_eV": 6.42, "zero_point_energy_kJ_per_mol": 654.9, "entropy_at_298_K_J_per_mol_K": 718, "strongest_harmonic_infrared_bands_[cm⁻¹,km/mol]": [[524, 561], [1107, 448], [1215, 1355], [1234, 659], [2985, 596]], "atoms_Å": "Sc 0.000 0.000 0.000; C -1.582 -2.822 0.259; O -0.858 -1.658 0.077; H -1.044 -3.688 -0.146; H -1.772 -3.015 1.322; H -2.553 -2.770 -0.249; C -0.301 1.850 2.650; O -0.147 1.135 1.478; H 0.670 2.128 3.076; H -0.863 2.776 2.476; H -0.844 1.269 3.406; C -1.130 2.180 -1.937; O -0.229 1.115 -1.733; H -1.960 1.862 -2.574; H -0.630 3.029 -2.415; H -1.539 2.532 -0.985; Sc 1.657 0.900 -2.563; C 3.196 3.752 -2.738; O 2.499 2.566 -2.608; H 2.806 4.517 -2.055; H 3.126 4.149 -3.758; H 4.260 3.617 -2.508; C 2.006 -0.882 -5.251; O 1.823 -0.211 -4.057; H 1.048 -1.079 -5.746; H 2.498 -1.849 -5.089; H 2.629 -0.304 -5.945; C 2.774 -1.304 -0.642; O 1.881 -0.232 -0.840; H 3.622 -0.986 -0.029; H 2.276 -2.139 -0.139; H 3.157 -1.674 -1.599"}}, {"species": "Sc(OMe)3", "name": "trimethoxoscandium", "formula": "C3H9O3Sc", "spin": "singlet", "starts_relaxed": {"by the learned potential": 32, "by DFT, until clearly higher": 1}, "in_PBE0-D3(BJ)": {"bonds_to_the_centre": [{"ligand": "OMe", "count": 3, "distances_Å": {"Sc–O": 1.87}, "bond_order": 0.89, "relaxed_force_constant_N_per_m": 346, "ligand's_intrinsic_charge_e": -0.48}], "angles_degrees": {"O–Sc–O": [120]}, "centre's_charge_e": {"intrinsic": 1.43, "Bader": 2.1}, "dipole_moment_D": 0.01, "highest_filled_level_eV": -7.2, "orbital_gap_eV": 5.87, "zero_point_energy_kJ_per_mol": 324.3, "entropy_at_298_K_J_per_mol_K": 458, "strongest_harmonic_infrared_bands_[cm⁻¹,km/mol]": [[231, 119], [586, 417], [1214, 1535], [2988, 412], [3049, 298]], "atoms_Å": "Sc 0.000 0.000 0.000; C -1.943 -1.863 -1.827; O -1.117 -1.078 -1.043; H -2.452 -1.264 -2.592; H -1.371 -2.644 -2.343; H -2.711 -2.360 -1.222; C 1.357 2.666 -1.278; O 0.778 1.531 -0.741; H 0.647 3.214 -1.909; H 2.223 2.410 -1.901; H 1.703 3.348 -0.492; C 0.608 -0.818 3.090; O 0.346 -0.459 1.780; H 0.444 -1.891 3.250; H -0.044 -0.275 3.785; H 1.645 -0.591 3.364"}}], "notes_on_the_results": {"doubts": ["ωB97M-V's reaction energy is 25 kJ/mol below CCSD(T)'s 287 (both electronic), so the main value is unsure."], "remarks": ["The dimer is bridged by 2 OMe."]}, "run_times": ["search over shapes, conformers and spins, with the learned potential OrbMol-v2, 2 runs (16 to 32 atoms): 55 to 778 s each on 4 vCPUs (AMD EPYC).", "PBE0-D3(BJ) relaxations and vibrations, in the DFT code (32 atoms): 998 s on 16 vCPUs (Intel Xeon).", "single points in four functionals, with PBE0's charges and bond orders, in the DFT code (32 atoms): 256 s on 16 vCPUs (AMD EPYC).", "PBE0-D3(BJ) relaxations and vibrations, in the DFT code (16 atoms): 193 s on 8 vCPUs (AMD EPYC).", "single points in four functionals, with PBE0's charges and bond orders, in the DFT code (16 atoms): 103 s on 8 vCPUs (AMD EPYC).", "CCSD(T) in a triple-zeta basis, and MP2 in a quadruple-zeta one, in the DFT code (32 atoms): 79 s on one H200.", "CCSD(T) in a triple-zeta basis, and MP2 in a quadruple-zeta one, in the DFT code (16 atoms): 211 s on 16 vCPUs (AMD EPYC)."]}